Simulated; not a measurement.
{"formula": "ZnGa2O4", "space_group": "Imma", "property": "surface energy and band edges", "of": {"face": "(0 1 1)", "termination": "half a plane of Zn2Ga, with O at 1.11 Å beneath it as cut"}, "method": {"name": "r²SCAN on a slab, with HSE06 for the band edges that are marked so", "program": "dft", "known_error": "In our tests on ten faces, ionisation energies were on average 0.4 eV off in HSE06 and 0.8 in r²SCAN, and up to 1.1 and 1.7 too low (MgO), and seven faces' affinities 0.3 and 0.4 eV off on average, and up to 0.9 and 1.2; the surface energy is untested."}, "notes": ["The cut leaves half of one plane on each side, and a face that ends in a whole plane can have very different values.", "The cut breaks 20.2 Zn–O (2.06 to 2.10 Å) and 10.1 Ga–O (1.96 to 2.02 Å) bonds per nm², for the two new faces together.", "The slab is bare and stoichiometric. A learned potential (PET-OMat) chose its cut and starting positions, from which r²SCAN relaxed it, with its middle held. A reconstruction may have been missed.", "The remaining notes are on the crystal's structure and ground state.", "The gap of an oxide of Zn, Cd, In or tetravalent Sn in r²SCAN is often half the real one."], "caution": "Some of these results are doubtful; see the notes after them.", "structure": {"cell": {"a": 5.811, "b": 5.934, "c": 8.328}, "sites": [["Zn", "4c", 0.25, 0.25, 0.25], ["Ga", "4a", 0, 0, 0], ["Ga", "4e", 0, 0.25, 0.6347], ["O", "8h", 0, 0.005, 0.2354], ["O", "8i", 0.2352, 0.25, 0.9979]], "relaxed_in": "r²SCAN", "starting_structure": "a guess, made by putting other elements into another crystal's structure, and relaxing or resizing it with learned potentials", "slab": {"atoms": 140, "thickness_A": 24.2, "surface_cell": {"a": 5.81, "b": 10.23, "gamma": 90.0}}}, "values": {"surface_energy_J_per_m2": 1.7, "ionisation_energy_eV": 5.58, "electron_affinity_eV": 3.5, "ionisation_energy_hse06_eV": 6.44, "electron_affinity_hse06_eV": 3.07, "gap_at_face_eV": 2.08, "tensile_surface_stress_averaged_over_directions_N_per_m": -6.7, "outer_atoms_move_out_from_slab_middle_A": {"Zn": -0.7, "Ga": -1.66}}, "ground_state": {"method": "r²SCAN", "program": "dft", "energy_above_hull_meV_per_atom": 57, "magnetic_order": "none"}, "notes_on_the_results": {"notes": ["Relaxing forms new Ga–O bonds of 1.80 Å in place of severed ones.", "It moves Ga atoms by up to 1.7 Å, so the values are of a face that has rearranged, and may no longer end as it was cut.", "The remaining notes are on the crystal's structure and ground state.", "The crystal lies 57 meV per atom above another structure of this formula, one from the Materials Project in space group Fd-3m."]}, "run_times": {"this_property": ["The learned potential PET-OMat, first guess at the structure, which DFT may not use (14 atoms): 7 s on 4 vCPUs (Intel Xeon).", "The learned potential PET-OMat, screening and relaxations of candidate slabs, 3 runs (at most 128 atoms): from 87 s (1 face) to 6.0 min (12 faces) on 16 vCPUs (Intel Xeon), summing to 10 min.", "r²SCAN relaxation in a fixed cell, 6 runs (cell with vacuum): from 15 s (42 atoms, 9 k-points, 4 steps) to 1.9 min (140 atoms, 6 k-points, 5 steps) on 16 vCPUs (AMD EPYC), summing to 5.1 min.", "r²SCAN single point, 5 runs: from 16 s (14 atoms, 96 k-points) to 66 s (42 atoms, 16 k-points, cell with vacuum) on 4 vCPUs (AMD EPYC), summing to 2.6 min.", "r²SCAN single point, 7 runs (cell with vacuum): from 26 s (84 atoms, 4 k-points) to 94 s (140 atoms, 9 k-points) on 16 vCPUs (AMD EPYC), summing to 6.0 min.", "r²SCAN single point with band energies, 3 runs (cell with vacuum): from 96 s (70 atoms, 16 k-points, bands at 28 k-points) to 3.9 min (140 atoms, 8 k-points, bands at 18 k-points) on 16 vCPUs (AMD EPYC), summing to 8.5 min.", "r²SCAN single point with band energies, 2 runs (14 atoms, bands at 1 k-point): 8 s (4×4×4 k-mesh) and 8 s (48 k-points) on 4 vCPUs (AMD EPYC).", "HSE06 single point (14 atoms, 4×4×4 k-mesh): 11 s on 16 vCPUs (AMD EPYC).", "HSE06 single point (42 atoms, 9 k-points, cell with vacuum): 4.0 min on 16 vCPUs (AMD EPYC).", "HSE06 single point, 2 runs (84 atoms, cell with vacuum): 25 min (6 k-points) and 27 min (4 k-points) on 32 vCPUs (AMD EPYC).", "Together these used 37 vCPU-hours.", "These runs were for 3 cuts of its faces together."]}}